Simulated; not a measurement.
{"formula": "CaCuP2O7", "space_group": "P2_1/c", "property": "vacancy", "of": {"defect": "Cu vacancy", "charge": 0}, "method": {"name": "r²SCAN supercell, relaxed in a fixed cell", "program": "dft", "known_error": "In 25 pure metals the vacancy's energy was 0.3 eV from the measured one on average and up to 1.1 eV off, and five vacancies other than O's in compounds with a gap were 0.2 to 1.1 eV too low; no alloy or metallic compound was checked, and of magnetic compounds only two oxides, whose O vacancies were 0.3 and 0.9 eV too high."}, "notes": ["It is in an antiferromagnetic supercell of 88 atoms that repeats every 9.6 Å.", "In the compound the chemical potential of Cu is at most its element's, and wherever it is lower, the vacancy costs less by as much.", "Only the neutral defect was calculated, though in a crystal with a gap a charged one may cost less.", "The remaining notes are on the crystal's structure and ground state.", "r²SCAN can choose the wrong magnetic order, or give one to a crystal that really has none."], "caution": "Some of these results are doubtful; see the notes after them.", "values": {"formation_energy_with_its_atom_put_in_its_element_eV": 3.96, "the_same_with_no_atom_moved_eV": 5.28, "element_as": "fcc Cu (space group Fm-3m)", "change_of_net_moment_muB": null}, "structure": {"cell": {"a": 5.233, "b": 8.035, "c": 13.256, "beta": 111.72}, "sites": [["Ca", "4e", 0.0126, 0.1786, 0.2242], ["Cu", "4e", 0.3163, 0.64, 0.6109], ["P", "4e", 0.3265, 0.2011, 0.0148], ["P", "4e", 0.4108, 0.0277, 0.6643], ["O", "4e", 0.1158, 0.1851, 0.9018], ["O", "4e", 0.1782, 0.0434, 0.7054], ["O", "4e", 0.2517, 0.1021, 0.0995], ["O", "4e", 0.3108, 0.1059, 0.5455], ["O", "4e", 0.3303, 0.6229, 0.7657], ["O", "4e", 0.3738, 0.6653, 0.4716], ["O", "4e", 0.498, 0.6496, 0.1547]], "relaxed_in": "r²SCAN", "starting_structure": "a measured one from the Crystallography Open Database"}, "ground_state": {"method": "r²SCAN", "program": "dft", "energy_above_hull_meV_per_atom": 0, "magnetic_order": "antiferromagnetic"}, "notes_on_the_results": {"notes": ["Relaxing moves the nearest atoms: 5 O by 0.04 to 0.25 Å outwards.", "It has a net moment of 0.76 μB. This cell's electrons don't divide between the spins in whole numbers, as a lone defect's would, so its moment is unsure. The crystal's gap in r²SCAN is 1.57 eV, and the vacancy leaves 2.0 empty states in it, about 1.1 eV above the valence band, and 2.0 holes in the valence band or near it. Further empty levels lie down to about 0.3 eV under the conduction band. Electrons or holes crowd the band of so small a cell, and an estimate of that, 0.35 eV, has been taken off the energy. Even so, the vacancy's energy can lie 0.5 eV from a lone one's.", "Many real oxides, nitrides and halides trap a hole on one or two anions beside a cation's vacancy, and a functional without exact exchange tends to spread it. So such a vacancy's empty levels may lie much deeper in the gap, and nothing here shows that it is a shallow acceptor.", "A learned potential (PET-OMat) gave DFT its first guess, and found no other low minimum by pushing the atoms around this vacancy. Four further starting structures for DFT had a new bond between two of the vacancy's anions. Those gave no clearly lower form.", "The remaining notes are on the crystal's structure and ground state.", "Learned potentials relaxed some other structures of this formula and put them higher, and DFT didn't calculate them, so one may still be lower.", "Without a U, the gap in r²SCAN of a compound with moments on an open d shell can be several times too narrow."]}, "run_times": {"this_property": ["The learned potential PET-OMat, relaxations of a supercell with a vacancy (87 atoms, 1 defect position): 96 s on 16 vCPUs (Intel Xeon).", "r²SCAN relaxation in a fixed cell, 6 runs (8 k-points, spin-polarised): from 75 s (88 atoms, 6 steps) to 3.3 min (87 atoms, 15 steps) on 16 vCPUs, summing to 13 min.", "r²SCAN single point, 9 runs (spin-polarised): from 19 s (44 atoms, 16 k-points) to 86 s (87 atoms, 18 k-points) on 16 vCPUs (AMD EPYC), summing to 8.1 min.", "Together these used 6.0 vCPU-hours.", "Its runs, timed or not, include those on the perfect crystal, but not any shared ones behind its element's energy."]}}